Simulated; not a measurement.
{"property": "core-level binding energies and their shifts (XPS)", "surface": "α-cristobalite SiO₂(101) with 2.4 OSiMe₃ and 2.4 OH per nm²", "species": "imidazole (imidazole), adsorbed whole. No atom of it is within bonding distance of the surface. It accepts 1 hydrogen bond.", "structure_from": "r²SCAN+rVV10 in our DFT code relaxed it, after a search with a learned potential. It's the lowest structure found in which the adsorbate stays whole, and its reactions, which may lead lower, weren't searched for. In that functional it lies at -0.87 eV from the clean slab and the free adsorbate.", "series": ["Core levels after adsorption of aromatic rings on α-cristobalite SiO₂(101) with 2.4 OSiMe₃ and 2.4 OH per nm², changing the ring", "Core levels after adsorption of imidazole on the metals, nitrides and oxides that meet in selective deposition, changing the surface"], "slab": "The slab was cut from the bulk crystal, with two sheets of tetrahedra. Its lowest layers are held at the bulk's places, and their cut bonds are capped with H. Its top was annealed with the learned potential PET-MAD-S 1.6, and r²SCAN+rVV10 then chose among several forms. SiMe₃ took the place of H in half of the silanols. Here its cell has 64 O, 36 Si, 52 H, 15 C and 2 N in all, on 1.63 nm², which makes 0.61 of the added species per nm². The groups are crowded, and this is one of several ways to place them.", "definition": "A binding energy is the energy that takes one electron out of that atom's core shell, with the other electrons relaxed and the nuclei held, as in the main line of an X-ray photoelectron spectrum (XPS). It counts from the clean face's vacuum level, with the substrate's own lines held where they are on the clean face, as spectra are aligned in practice. A measured spectrum counts from the sample's Fermi level, and so lies several eV lower, so it's the distances between the lines here, the substrate's included, that compare with one. A shift is this line less the other, so that a positive one is a higher binding energy. Its initial-state part is the change in the depth of the shell's Kohn–Sham level without a hole, and its final-state part is the rest, which is negative where the hole is better screened. Satellites, multiplets and vibrations are left out.", "method": "Plane-wave PAW DFT in VASP 6.6.1, in r²SCAN, HSE06 and PBEsol, all on that one structure, with a cutoff of 450 eV, real-space projectors, Gaussian smearing of 0.05 eV, the Γ point, and the Coulomb kernel cut off across the vacuum. The PAW files are O, Si_GW, H, C and N_GW. Each energy is the difference of two self-consistent total energies, with and without the hole (ΔSCF). The hole is spherical and has no spin, and the rest of the core is frozen. The runs have no spin. The electron leaves the slab. Our own classical correction turns the thin slab, with a hole in every cell, into a thick solid with one hole. It treats the hole as a charge in a layered dielectric (after Komsa and Pasquarello, Phys. Rev. Lett. 110, 095505, 2013), whose permittivity is the slab's own answer to a field in r²SCAN. With a hole the bands' fillings are held, with few or no empty bands, so VASP's warnings of too few bands and of their order are expected. The energy is minimised until a step gains under 3 meV, or for at most 16 steps (twice, if those still gain over 30), in PBEsol from the ground state's orbitals, and then in each other functional from the last one's. That aims at the state which grows out of the ground state, though where the hole pulls an empty level down, electrons can drift into it. Charges are Bader's, from critic2, and count the hole's own. They're only a rough guide to a shift, since a hole makes its atom's basin swell, and the border between two atoms of one element moves easily. So a species' gain of Bader electrons overstates what the hole draws from the slab, most of all where its atom is bonded to the surface. A bond here is a distance within about 0.4 Å of the sum of two covalent radii.", "scale": "The calculation gives only differences, so each functional is made to match one measured line of each element, which no shift depends on: N 1s at 405.52 eV in NH3 gas (as given by Jana and Herbert, 2023); C 1s at 290.84 eV in CH4 gas (as given by Wang and Chong, 2025); O 1s at 539.9 eV in H2O gas (as given by Ozaki et al., 2016); Si 2p3/2 at 107.1 eV in SiH4 gas (our estimate from the 107.3 eV that Ozaki et al., 2016 give for Si 2p, which we take for the doublet's centre).", "known_errors": "Our lab check was on OH, water and small molecules on oxides, half of them on TiO₂. r²SCAN missed 14 measured shifts between two lines of one element in one sample by 0.30 eV on average, or 11% of their mean size (HSE06 by 0.31 eV and PBEsol by 0.29 eV), and by 1.1 at most, and had the right sign in 14 of the 14 of 0.2 eV or more. It missed 4 distances between lines of unlike elements by 0.34 eV on average, or 0.16% (HSE06 by 0.26 eV and PBEsol by 0.53 eV), and by 0.5 at most. That met our own marks. It had no case like this one, with such a species on this sort of substrate, so these values' errors may be larger. On the molecules by which we chose the PAW files, r²SCAN's shifts differed on average from those of all-electron PySCF, whose whole core relaxes, by 0.04 eV for N (1%; 8 molecules; 0.02 eV in the final-state part alone), 0.05 eV for C (1%; 10 molecules; 0.03 eV in the final-state part alone), 0.03 eV for O (2%; 8 molecules; 0.05 eV in the final-state part alone) and 0.18 eV for Si (7%; 6 molecules; 0.11 eV in the final-state part alone). In tests on a few insulators and semiconductors, a line moved by 0.03 eV on average and 0.16 at most with the holes twice as far apart, at the same coverage (21 holes, in PBEsol); by 0.03 eV on average and 0.10 at most with a thicker slab (9 holes, in PBEsol); by 0.01 eV on average and 0.08 at most with a finer k-mesh (15 holes, in PBEsol); by 0.03 eV on average and 0.13 at most with a cutoff of 600 eV and exact projectors (9 holes, in r²SCAN). Between our thin slabs of one compound, the distance of the substrate's own lines from each other varies by up to about 0.4 eV (0.7 in SrTiO₃). No shift of a surface species from a free molecule was checked against measurements, and such a one also has the error of the face's vacuum level. The lines are for this coverage, and include the field of the species in the other cells. In three PBEsol tests outside metals, a quarter of the coverage moved a line by 0.14 to 0.37 eV, or 14 to 27% of the species' change to the vacuum level. A line also depends on its structure: bonds 0.02 Å shorter moved one molecule's Hf 4f by 0.22 eV.", "substrate": {"about": "Its own lines are of a hole on one atom near the clean slab's middle, which is only 7 Å under its outermost atoms, moved by their initial-state shifts to the mean of that element's atoms there.", "binding_energy_eV": {"Si 2p3/2": {"r²SCAN": 107.84, "HSE06": 107.87, "PBEsol": 107.58}, "O 1s": {"r²SCAN": 537.27, "HSE06": 537.23, "PBEsol": 537.22}}, "electronic_permittivity_in_the_slab's_middle_in_r²SCAN": 2.2, "change_of_the_vacuum_level_from_the_clean_face's_in_r²SCAN_eV": -0.3}, "lines": [{"line": "N 1s", "atom": "N1", "which_is": "N in imidazole (which has no bond to the surface), bonded to 2 C", "atoms_like_it_with_itself": 1, "bond_lengths_ang": {"C": [1.32, 1.37]}, "hydrogen_bonds": ["accepted from O, 1.72 Å from the H"], "height_over_the_clean_face's_outermost_heavy_atom_ang": -1.1, "binding_energy_eV": {"r²SCAN": 403.92, "HSE06": 403.94, "PBEsol": 404.0}, "shifts": [{"from": "free imidazole's N bonded to 2 C", "eV": {"r²SCAN": -0.41, "HSE06": -0.44, "PBEsol": -0.45}, "initial-state_part_in_r²SCAN_eV": 0.67, "final-state_part_in_r²SCAN_eV": -1.08}], "in_r²SCAN": {"bader_charge_without_and_with_the_hole_e": [-1.29, -1.16], "species'_gain_of_bader_electrons_with_the_hole": 0.12, "correction_for_the_hole's_images_already_included_eV": 2.21}}, {"line": "C 1s", "atom": "C2", "which_is": "C in imidazole (which has no bond to the surface), bonded to H and 2 N", "atoms_like_it_with_itself": 1, "bond_lengths_ang": {"H": [1.08], "N": [1.32, 1.35]}, "height_over_the_clean_face's_outermost_heavy_atom_ang": -1.6, "binding_energy_eV": {"r²SCAN": 291.15, "HSE06": 291.22, "PBEsol": 291.12}, "shifts": [{"from": "free imidazole's C bonded to H and 2 N", "eV": {"r²SCAN": -0.77, "HSE06": -0.78, "PBEsol": -0.83}, "initial-state_part_in_r²SCAN_eV": 0.24, "final-state_part_in_r²SCAN_eV": -1.01}], "in_r²SCAN": {"bader_charge_without_and_with_the_hole_e": [1.04, -0.21], "species'_gain_of_bader_electrons_with_the_hole": 0.1, "correction_for_the_hole's_images_already_included_eV": 2.21}}, {"line": "N 1s", "atom": "N3", "which_is": "N in imidazole (which has no bond to the surface), bonded to H and 2 C", "atoms_like_it_with_itself": 1, "bond_lengths_ang": {"H": [1.01], "C": [1.35, 1.37]}, "height_over_the_clean_face's_outermost_heavy_atom_ang": -0.7, "binding_energy_eV": {"r²SCAN": 406.0, "HSE06": 406.01, "PBEsol": 405.99}, "shifts": [{"from": "free imidazole's N bonded to H and 2 C", "eV": {"r²SCAN": -0.74, "HSE06": -0.75, "PBEsol": -0.81}, "initial-state_part_in_r²SCAN_eV": 0.26, "final-state_part_in_r²SCAN_eV": -1.0}], "in_r²SCAN": {"bader_charge_without_and_with_the_hole_e": [-1.35, -1.27], "species'_gain_of_bader_electrons_with_the_hole": 0.1, "correction_for_the_hole's_images_already_included_eV": 2.22}}, {"line": "C 1s", "atom": "C4", "which_is": "C in imidazole (which has no bond to the surface), bonded to H, C and N", "atoms_like_it_with_itself": 1, "bond_lengths_ang": {"H": [1.08], "C": [1.37], "N": [1.37]}, "height_over_the_clean_face's_outermost_heavy_atom_ang": 0.2, "binding_energy_eV": {"r²SCAN": 290.4, "HSE06": 290.44, "PBEsol": 290.44}, "shifts": [{"from": "free imidazole's C bonded to H, C and N (the one at 290.84 eV in r²SCAN, 1.37 and 1.37 Å from its heavy neighbours)", "eV": {"r²SCAN": -0.44, "HSE06": -0.45, "PBEsol": -0.49}, "initial-state_part_in_r²SCAN_eV": 0.51, "final-state_part_in_r²SCAN_eV": -0.95}], "in_r²SCAN": {"bader_charge_without_and_with_the_hole_e": [0.54, -0.76], "species'_gain_of_bader_electrons_with_the_hole": 0.09, "correction_for_the_hole's_images_already_included_eV": 2.26}}, {"line": "C 1s", "atom": "C5", "which_is": "C in imidazole (which has no bond to the surface), bonded to H, C and N", "atoms_like_it_with_itself": 1, "bond_lengths_ang": {"H": [1.08], "C": [1.37], "N": [1.37]}, "height_over_the_clean_face's_outermost_heavy_atom_ang": 0.5, "binding_energy_eV": {"r²SCAN": 290.75, "HSE06": 290.78, "PBEsol": 290.79}, "shifts": [{"from": "free imidazole's C bonded to H, C and N (the one at 291.27 eV in r²SCAN, 1.37 and 1.37 Å from its heavy neighbours)", "eV": {"r²SCAN": -0.52, "HSE06": -0.54, "PBEsol": -0.58}, "initial-state_part_in_r²SCAN_eV": 0.4, "final-state_part_in_r²SCAN_eV": -0.92}], "in_r²SCAN": {"bader_charge_without_and_with_the_hole_e": [0.33, -0.74], "species'_gain_of_bader_electrons_with_the_hole": 0.09, "correction_for_the_hole's_images_already_included_eV": 2.27}}], "agreement_of_the_functionals": {"shifts_whose_sign_they_agree_on": 5, "shifts_whose_sign_they_disagree_on": 0, "their_mean_span": "0.05 eV, or 9% of the shifts' mean size"}, "clean_face's_top_atoms'_binding_energies_in_r²SCAN_eV": ["C bonded to 3 H and Si, 0.0 Å deep: 289.00", "C bonded to 3 H and Si, 0.8 Å deep: 288.84", "C bonded to 3 H and Si, 1.9 Å deep: 288.60"], "structure": {"about": "In Å, with z along the outward normal. The atoms with lines are numbered, and the rest of the species and the slab's nearest atoms follow.", "cell_ang": [[12.857, 0.0, 0.0], [-2.052, 12.692, 0.0], [0.0, 0.0, 23.0]], "atoms": ["N1 0.00 0.00 0.00", "C2 -0.99 0.69 -0.52", "N3 -1.97 0.90 0.39", "C4 -0.36 -0.24 1.30", "C5 -1.58 0.31 1.56", "H 0.29 -0.79 1.97", "H -2.19 0.33 2.45", "H -2.84 1.38 0.21", "H -1.03 1.06 -1.53", "H 1.01 -0.29 -1.37", "O -1.78 0.87 -3.63", "O -2.71 2.84 -2.23", "H -1.32 3.46 0.11", "H -5.23 1.67 -0.76", "H 1.21 2.10 1.12", "O 1.45 -0.18 -2.25", "H -0.97 -2.53 0.00", "H -3.40 -1.68 0.91", "H -5.42 0.32 0.38", "H -5.58 2.00 0.94", "C -5.78 1.32 0.11", "Si -2.58 2.26 -3.76", "O 1.16 3.45 -1.65", "Si -1.80 -0.66 -4.17", "H -0.36 -2.84 -1.62", "H 3.15 0.60 0.76", "H -3.00 3.74 -2.12", "H 1.35 -3.93 1.06", "C -1.01 -3.23 -0.83", "O -0.29 -1.22 -4.09", "O -2.73 -1.56 -3.21"]}, "run_times": ["the ground state of a slab in VASP, in PBEsol and then r²SCAN and then HSE06, with its answer to a field (169 atoms): 2,083 s on 16 vCPUs (Intel Xeon).", "a core hole of a slab in VASP, in PBEsol and then r²SCAN and then HSE06, 5 runs (169 atoms): 759 to 1,313 s each on 16 vCPUs (AMD EPYC, Intel Xeon)."]}